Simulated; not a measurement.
{"formula": "Li3CaCoN3", "space_group": "R-3", "property": "band gap", "method": {"name": "HSE06, without phonons or spin–orbit coupling", "program": "dft", "known_error": "In our tests HSE06 left no gap in two magnets that are measured to have one of about 1 eV or more."}, "notes": ["The calculation keeps the crystal's symmetry, so it could miss a gap that needs orbitals or charges to order, or atoms to pair.", "The remaining notes are on the crystal's structure and ground state.", "r²SCAN can give a metal moments that are too large, or that the real one lacks, and can choose the wrong order."], "caution": "Some of these results are doubtful; see the notes after them.", "values": {"band_gap_eV": 0.0}, "structure": {"cell": {"a": 5.749, "c": 18.227}, "sites": [["Li", "18f", 0.0207, 0.386, 0.3713], ["Ca", "6c", 0, 0, 0.1628], ["Co", "6c", 0, 0, 0.4329], ["N", "18f", 0.0049, 0.3079, 0.587]], "relaxed_in": "r²SCAN", "starting_structure": "a calculated one from the Open Quantum Materials Database"}, "ground_state": {"method": "r²SCAN", "program": "dft", "energy_above_hull_meV_per_atom": 34, "band_gap_eV": 0.0, "magnetic_order": "ferromagnetic"}, "notes_on_the_results": {"notes": ["It isn't counted as a half-metal in HSE06: the minority spin has a gap of 1.51 eV, but the Fermi level lies at or beyond its lower edge.", "HSE06's state is the lower of two that were found with the d or f orbitals filled differently, by 38 meV per atom.", "The remaining notes are on the crystal's structure and ground state.", "Without a U, r²SCAN may turn an insulating nitride with moments into a metal: in our tests HSE06 opened a gap of over 0.3 eV in 12 of 40 such metals."]}, "run_times": {"this_property": ["HSE06 single point with band energies (16 atoms, 98 k-points, bands at 5 k-points, spin-polarised): 6.3 min on 16 vCPUs (Intel Xeon).", "PBEsol+U single point, 6 runs (16 atoms, 16 k-points, spin-polarised): 7 to 16 s each on 4 vCPUs (Intel Xeon), summing to 78 s.", "PBEsol+U search for the lowest filling of the orbitals (16 atoms, 16 k-points, spin-polarised, light settings): 60 s on 4 vCPUs (Intel Xeon).", "HSE06 single point with band energies (16 atoms, 98 k-points, bands at 5 k-points, spin-polarised): 68 s on 16 vCPUs (Intel Xeon).", "Together these used 2.1 vCPU-hours."]}}